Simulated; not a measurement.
{"formula": "Ba4Sb6O19", "space_group": "I23", "property": "point defect", "of": {"defect": "Nd on Ba's site"}, "method": {"name": "HSE06 supercell at one k-point, with the atoms held where r²SCAN left them after a search in PBEsol, and corrected for its size, with the 4f electrons of Nd held in the core, as many as Nd³⁺ has", "program": "VASP 6.6.1, with our DFT code for the band gap and the permittivities, and pydefect 0.10.1 for the correction", "known_error": "This sort of defect wasn't checked systematically, but donors' levels deeper than 0.1 eV were 0.3 eV from measured ones on average, and anion vacancies' 0.5 eV; any level at which the 4f shell of Nd gains or loses an electron is missing, and so is any charge that needs one."}, "notes": ["Charges from +1 to −1 were calculated, in a supercell of 58 atoms whose images lie 9.6 Å apart. There, at one k-point, VASP relaxed eight defect structures with PBEsol, and then, with r²SCAN, the best at each charge that the defect held. A relaxation stops, often at its first step in the second functional, once it is predicted to gain under 4 meV more in the first or 8 meV in the second, and that gain is counted. One that runs out of steps may have up to 50 meV left. The size correction (after Kumagai and Oba) uses a static permittivity of 10.2.", "The 4f electrons of Nd are held in the core, so any band edge, level or trapping that they would bring is left out.", "A DX centre isn't ruled out, since the search has missed that deep state of charge −1 in other such donors. Places off the site weren't searched at a charge of +1, and so small an ion may lie lower at one. Only the nearest neighbours are listed, so longer bonds may be left out.", "The remaining notes are on the crystal's structure and ground state.", "The gap in r²SCAN is typically 20 to 30% too narrow, by our tests."], "caution": "Some of these results are doubtful; see the notes after them.", "values": {"host_band_gap_eV": 2.78, "stable_charges": [1, 0], "transition_levels": [{"charges": "+1/0", "above_valence_band_eV": 2.73, "below_conduction_band_eV": 0.05, "kind": "shallow donor"}]}, "structure": {"cell": {"a": 9.558}, "sites": [["Ba", "8c", 0.1518, 0.1518, 0.1518], ["Sb", "12e", 0.1596, 0.5, 0], ["O", "2a", 0, 0, 0], ["O", "12d", 0.363, 0, 0], ["O", "24f", 0.0179, 0.2907, 0.6575]], "relaxed_in": "r²SCAN", "starting_structure": "a calculated one from the Alexandria database"}, "ground_state": {"method": "r²SCAN", "program": "our DFT code", "energy_above_hull_meV_per_atom": 0, "magnetic_order": "none"}, "notes_on_the_results": {"notes": ["VASP then ran HSE06 on two of the defect's structures and on the perfect cell, with the atoms held. Those are the states that were stable in r²SCAN or might become so, and the hybrid hasn't tested any other charge. The valence-band top is the perfect cell's highest level, moved by r²SCAN's step from its k-point to the true top, and the gap of 2.8 eV is HSE06's by our DFT code. These values leave out spin–orbit coupling, which narrows the ground state's gap by 0.02 eV.", "As the Fermi level rises through the gap, the defect's charge goes from +1 to 0. (+1/0) is shallow: no deeper state of its electron was found, and a hydrogen-like model with a calculated band mass of 0.39 free-electron masses binds it by roughly 0.052 eV. No negative state was found to be stable in the gap.", "Counting from the valence-band top, the study from r²SCAN's energies, in the same gap, has (+1/0) shallow, about 0.052 eV from its own band's edge by a hydrogen-like model.", "At a charge of +1, it has 7 O at 2.14 to 2.84 Å, where Ba had 7 O at 2.51 to 2.88 Å.", "In HSE06 some of the charge is in a band at a charge of 0, so that state is left out.", "These further numbers aren't settled. A state at a charge of 0 isn't counted, since some of the charge is in a band. If it is counted, then by HSE06's own states, at +1 and 0, (+1/0) lies 0.21 eV inside the conduction band. The energy of so spread an electron depends on the cell. At its one k-point, the perfect crystal's lowest empty level lies 0.49 eV above the conduction-band bottom, and the electron gains up to 0.15 eV by exchange with itself.", "A shallow level's depth isn't the hybrid's own, since the model takes its mass and permittivity from the study in r²SCAN. HSE06 often makes so wide a gap too narrow, by a few tenths of an eV or, in the widest, by over 2 eV, so levels may lie further from one edge or both than is given, and one just inside the true gap may be missed."]}, "run_times": {"this_property": ["Our DFT code, HSE06 single point (29 atoms, 3×3×3 k-mesh): 60 s on 16 vCPUs (Intel Xeon).", "Our DFT code, r²SCAN single point with band energies (29 atoms, 4×4×4 k-mesh, bands at 4 k-points): 27 s on 4 vCPUs (Intel Xeon).", "Our DFT code, r²SCAN DFPT Γ-point phonons, permittivity and Born charges with their ground state (29 atoms, 32 k-points, 32-point k-mesh for the field's response in a reduced basis): 14 min on 16 vCPUs (Intel Xeon).", "pydefect, finite-size charge corrections, 12 runs: 2 to 4 s each on 4 vCPUs (AMD EPYC), summing to 37 s.", "Its runs, timed or not, include those on the perfect crystal, and the semilocal search for the defect's structures."]}}